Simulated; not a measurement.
{"series": "A free film of α (corundum, R-3c) Al2O3 with (0001) faces, 8 layers of cations thick, at its crystal's own lattice, with both faces ended alike", "what_changes": "the ending", "about": "These values are gathered from the members' own records, and the series may have further members that aren't given here. A pair of members is compared in the methods that have both. The methods disagree on it if two put it in opposite orders, each by more than any stated margin, and it's otherwise too close to tell if one is within that margin. Signs are counted likewise. A percentage is null where the mean size is within the margin. Agreement between methods doesn't show that they're right.", "quantities": [{"quantity": "the film's gap, in eV", "methods_and_checks": [{"for": ["bare"], "about": "Single points, in VASP unless another code is named, on r²SCAN+rVV10 structures that the learned potential PET-MAD searched, at 0 K with static nuclei. One-shot HSE06 is HSE06's energy and levels on r²SCAN+rVV10's orbitals, without self-consistency. The crystals' ionisation energies in HSE06, one-shot or self-consistent, against 9 from photoemission on oxides and GaN: 7% off on average (our mark is 10%), and 3 are too large in size; the changes between them are 71% off (mark 50%), and 24 of 27 go the right way. This missed our marks. A search with twice the effort, from another seed, found a lower form, by over 0.02 J/m², in 0 of 40 bare films that keep their phase. The largest gain was 0.00 J/m², or 0% of their mean surface energy. The records give the forms so found, but a film with no such start may have missed as much. One-shot gaps are wider than self-consistent ones by 10% in TiO2, 32% in CeO2, and within 5% of them in our other compounds that had both."}, {"for": ["1 × (H2O taken up) on each face", "2 × (H2O taken up) on each face", "3 × (H2O taken up) on each face", "1 × (HF taken up) on each face", "2 × (HF taken up) on each face", "1 × (HCl taken up) on each face", "1 × (NH3 taken up) on each face", "1 × (O replaced by NH) on each face"], "about": "Single points, in VASP unless another code is named, on r²SCAN+rVV10 structures that the learned potential PET-MAD searched, at 0 K with static nuclei. One-shot HSE06 is HSE06's energy and levels on r²SCAN+rVV10's orbitals, without self-consistency. The crystals' ionisation energies in HSE06, one-shot or self-consistent, against 9 from photoemission on oxides and GaN: 7% off on average (our mark is 10%), and 3 are too large in size; the changes between them are 71% off (mark 50%), and 24 of 27 go the right way. This missed our marks. A search with twice the effort, from another seed, found a lower form, by over 0.02 J/m², in 3 of 34 films with an ending or moved ions that keep their phase. The largest gain was 0.09 J/m², or 8% of their mean surface energy. The records give the forms so found, but a film with no such start may have missed as much. With hydrogen on the faces, the levels depend on which of several nearly tied arrangements is lowest. In 33 of our first 94 watered films with several forms, those within 0.1 eV of each other differed by over 0.5 eV in the vacuum's step, and by up to 1.9 eV, or 30% of an ionisation energy. One-shot gaps are wider than self-consistent ones by 10% in TiO2, 32% in CeO2, and within 5% of them in our other compounds that had both."}, {"for": ["1 × (O replaced by 2 F) on each face", "1 × (O replaced by 2 Cl) on each face", "1 × (3 O replaced by 2 N) on each face", "1 × (O added as a peroxide) on each face"], "about": "Single points, in VASP unless another code is named, on r²SCAN+rVV10 structures that the learned potential PET-MAD searched, at 0 K with static nuclei. One-shot HSE06 is HSE06's energy and levels on r²SCAN+rVV10's orbitals, without self-consistency. The crystals' ionisation energies in HSE06, one-shot or self-consistent, against 9 from photoemission on oxides and GaN: 7% off on average (our mark is 10%), and 3 are too large in size; the changes between them are 71% off (mark 50%), and 24 of 27 go the right way. This missed our marks. A search with twice the effort, from another seed, found a lower form, by over 0.02 J/m², in 3 of 34 films with an ending or moved ions that keep their phase. The largest gain was 0.09 J/m², or 8% of their mean surface energy. The records give the forms so found, but a film with no such start may have missed as much. One-shot gaps are wider than self-consistent ones by 10% in TiO2, 32% in CeO2, and within 5% of them in our other compounds that had both."}], "members": [{"member": "bare", "r²SCAN+rVV10": 5.42, "one-shot HSE06": 6.3}, {"member": "1 × (H2O taken up) on each face", "r²SCAN+rVV10": 5.85, "one-shot HSE06": 6.9}, {"member": "2 × (H2O taken up) on each face", "note": "Some of its molecules are on no cation, and its levels depend on how those are turned, so they aren't compared."}, {"member": "3 × (H2O taken up) on each face", "note": "The first empty level of the film lies so near the vacuum's that it may be a state of the vacuum.", "r²SCAN+rVV10": 4.89, "one-shot HSE06": 5.69}, {"member": "1 × (HF taken up) on each face", "r²SCAN+rVV10": 6.33, "one-shot HSE06": 7.41}, {"member": "2 × (HF taken up) on each face", "note": "The first empty level of the film lies so near the vacuum's that it may be a state of the vacuum.", "r²SCAN+rVV10": 5.3, "one-shot HSE06": 6.06}, {"member": "1 × (HCl taken up) on each face", "r²SCAN+rVV10": 6.08, "one-shot HSE06": 7.03}, {"member": "1 × (NH3 taken up) on each face", "note": "The first empty level of the film lies so near the vacuum's that it may be a state of the vacuum.", "r²SCAN+rVV10": 2.29, "one-shot HSE06": 2.95}, {"member": "1 × (O replaced by 2 F) on each face", "r²SCAN+rVV10": 6.73, "one-shot HSE06": 7.77}, {"member": "1 × (O replaced by 2 Cl) on each face", "r²SCAN+rVV10": 5.98, "one-shot HSE06": 6.78}, {"member": "1 × (O replaced by NH) on each face", "r²SCAN+rVV10": 4.44, "one-shot HSE06": 5.21}, {"member": "1 × (3 O replaced by 2 N) on each face", "note": "A film that we count as having left this phase is 0.08 J/m² lower in r²SCAN+rVV10.", "r²SCAN+rVV10": 2.73, "one-shot HSE06": 3.59}, {"member": "1 × (O added as a peroxide) on each face", "r²SCAN+rVV10": 4.29, "one-shot HSE06": 5.98}], "agreement": {"margin": 0.05, "one-shot HSE06 against r²SCAN+rVV10": {"on_each_member's_sign": {"agree": 12, "disagree": 0}, "on_each_pair's_order": {"agree": 63, "disagree": 3}, "mean_difference": 0.945, "mean_absolute_difference_as_percent_of_the_mean_size": 18.8, "mean_absolute_difference_in_changes_between_members_as_percent_of_their_mean_size": 17.1}}}, {"quantity": "the crystal's ionisation energy through the film's faces, as their mean, in eV", "methods_and_checks": [{"for": ["bare"], "about": "Single points, in VASP unless another code is named, on r²SCAN+rVV10 structures that the learned potential PET-MAD searched, at 0 K with static nuclei. One-shot HSE06 is HSE06's energy and levels on r²SCAN+rVV10's orbitals, without self-consistency. The crystals' ionisation energies in HSE06, one-shot or self-consistent, against 9 from photoemission on oxides and GaN: 7% off on average (our mark is 10%), and 3 are too large in size; the changes between them are 71% off (mark 50%), and 24 of 27 go the right way. This missed our marks. A search with twice the effort, from another seed, found a lower form, by over 0.02 J/m², in 0 of 40 bare films that keep their phase. The largest gain was 0.00 J/m², or 0% of their mean surface energy. The records give the forms so found, but a film with no such start may have missed as much. One-shot gaps are wider than self-consistent ones by 10% in TiO2, 32% in CeO2, and within 5% of them in our other compounds that had both."}, {"for": ["1 × (H2O taken up) on each face", "2 × (H2O taken up) on each face", "3 × (H2O taken up) on each face", "1 × (HF taken up) on each face", "2 × (HF taken up) on each face", "1 × (HCl taken up) on each face", "1 × (NH3 taken up) on each face", "1 × (O replaced by NH) on each face"], "about": "Single points, in VASP unless another code is named, on r²SCAN+rVV10 structures that the learned potential PET-MAD searched, at 0 K with static nuclei. One-shot HSE06 is HSE06's energy and levels on r²SCAN+rVV10's orbitals, without self-consistency. The crystals' ionisation energies in HSE06, one-shot or self-consistent, against 9 from photoemission on oxides and GaN: 7% off on average (our mark is 10%), and 3 are too large in size; the changes between them are 71% off (mark 50%), and 24 of 27 go the right way. This missed our marks. A search with twice the effort, from another seed, found a lower form, by over 0.02 J/m², in 3 of 34 films with an ending or moved ions that keep their phase. The largest gain was 0.09 J/m², or 8% of their mean surface energy. The records give the forms so found, but a film with no such start may have missed as much. With hydrogen on the faces, the levels depend on which of several nearly tied arrangements is lowest. In 33 of our first 94 watered films with several forms, those within 0.1 eV of each other differed by over 0.5 eV in the vacuum's step, and by up to 1.9 eV, or 30% of an ionisation energy. One-shot gaps are wider than self-consistent ones by 10% in TiO2, 32% in CeO2, and within 5% of them in our other compounds that had both."}, {"for": ["1 × (O replaced by 2 F) on each face", "1 × (O replaced by 2 Cl) on each face", "1 × (3 O replaced by 2 N) on each face", "1 × (O added as a peroxide) on each face"], "about": "Single points, in VASP unless another code is named, on r²SCAN+rVV10 structures that the learned potential PET-MAD searched, at 0 K with static nuclei. One-shot HSE06 is HSE06's energy and levels on r²SCAN+rVV10's orbitals, without self-consistency. The crystals' ionisation energies in HSE06, one-shot or self-consistent, against 9 from photoemission on oxides and GaN: 7% off on average (our mark is 10%), and 3 are too large in size; the changes between them are 71% off (mark 50%), and 24 of 27 go the right way. This missed our marks. A search with twice the effort, from another seed, found a lower form, by over 0.02 J/m², in 3 of 34 films with an ending or moved ions that keep their phase. The largest gain was 0.09 J/m², or 8% of their mean surface energy. The records give the forms so found, but a film with no such start may have missed as much. One-shot gaps are wider than self-consistent ones by 10% in TiO2, 32% in CeO2, and within 5% of them in our other compounds that had both."}], "members": [{"member": "bare", "r²SCAN+rVV10": 6.77, "one-shot HSE06": 7.58}, {"member": "1 × (H2O taken up) on each face", "r²SCAN+rVV10": 7.81, "one-shot HSE06": 8.62}, {"member": "2 × (H2O taken up) on each face", "note": "Some of its molecules are on no cation, and its levels depend on how those are turned, so they aren't compared."}, {"member": "3 × (H2O taken up) on each face", "note": "The first empty level of the film lies so near the vacuum's that it may be a state of the vacuum.", "r²SCAN+rVV10": 5.71, "one-shot HSE06": 6.52}, {"member": "1 × (HF taken up) on each face", "r²SCAN+rVV10": 9.75, "one-shot HSE06": 10.56}, {"member": "2 × (HF taken up) on each face", "note": "The first empty level of the film lies so near the vacuum's that it may be a state of the vacuum.", "r²SCAN+rVV10": 6.61, "one-shot HSE06": 7.42}, {"member": "1 × (HCl taken up) on each face", "r²SCAN+rVV10": 9.33, "one-shot HSE06": 10.14}, {"member": "1 × (NH3 taken up) on each face", "note": "The first empty level of the film lies so near the vacuum's that it may be a state of the vacuum.", "r²SCAN+rVV10": 2.85, "one-shot HSE06": 3.66}, {"member": "1 × (O replaced by 2 F) on each face", "r²SCAN+rVV10": 10.57, "one-shot HSE06": 11.37}, {"member": "1 × (O replaced by 2 Cl) on each face", "r²SCAN+rVV10": 10.05, "one-shot HSE06": 10.86}, {"member": "1 × (O replaced by NH) on each face", "r²SCAN+rVV10": 6.37, "one-shot HSE06": 7.18}, {"member": "1 × (3 O replaced by 2 N) on each face", "note": "A film that we count as having left this phase is 0.08 J/m² lower in r²SCAN+rVV10.", "r²SCAN+rVV10": 8.2, "one-shot HSE06": 9.01}, {"member": "1 × (O added as a peroxide) on each face", "r²SCAN+rVV10": 7.59, "one-shot HSE06": 8.4}], "agreement": {"margin": 0.05, "one-shot HSE06 against r²SCAN+rVV10": {"on_each_member's_sign": {"agree": 12, "disagree": 0}, "on_each_pair's_order": {"agree": 66, "disagree": 0}, "mean_difference": 0.809, "mean_absolute_difference_as_percent_of_the_mean_size": 10.6, "mean_absolute_difference_in_changes_between_members_as_percent_of_their_mean_size": 0.1}}}, {"quantity": "the mean surface stress, in N/m", "methods_and_checks": [{"for": ["bare"], "about": "Single points, in VASP unless another code is named, on r²SCAN+rVV10 structures that the learned potential PET-MAD searched, at 0 K with static nuclei. One-shot HSE06 is HSE06's energy and levels on r²SCAN+rVV10's orbitals, without self-consistency. It hasn't been checked against measurements. A search with twice the effort, from another seed, found a lower form, by over 0.02 J/m², in 0 of 40 bare films that keep their phase. The largest gain was 0.00 J/m², or 0% of their mean surface energy. The records give the forms so found, but a film with no such start may have missed as much."}, {"for": ["1 × (H2O taken up) on each face", "2 × (H2O taken up) on each face", "3 × (H2O taken up) on each face", "1 × (HF taken up) on each face", "2 × (HF taken up) on each face", "1 × (HCl taken up) on each face", "1 × (NH3 taken up) on each face", "1 × (O replaced by 2 F) on each face", "1 × (O replaced by 2 Cl) on each face", "1 × (O replaced by NH) on each face", "1 × (3 O replaced by 2 N) on each face", "1 × (O added as a peroxide) on each face"], "about": "Single points, in VASP unless another code is named, on r²SCAN+rVV10 structures that the learned potential PET-MAD searched, at 0 K with static nuclei. One-shot HSE06 is HSE06's energy and levels on r²SCAN+rVV10's orbitals, without self-consistency. It hasn't been checked against measurements. A search with twice the effort, from another seed, found a lower form, by over 0.02 J/m², in 3 of 34 films with an ending or moved ions that keep their phase. The largest gain was 0.09 J/m², or 8% of their mean surface energy. The records give the forms so found, but a film with no such start may have missed as much."}], "members": [{"member": "bare", "r²SCAN+rVV10": -4.44}, {"member": "1 × (H2O taken up) on each face", "r²SCAN+rVV10": -2.19}, {"member": "2 × (H2O taken up) on each face", "note": "Some of its molecules are on no cation, and its levels depend on how those are turned, so they aren't compared.", "r²SCAN+rVV10": -2.5}, {"member": "3 × (H2O taken up) on each face", "note": "The first empty level of the film lies so near the vacuum's that it may be a state of the vacuum.", "r²SCAN+rVV10": -2.44}, {"member": "1 × (HF taken up) on each face", "r²SCAN+rVV10": -2.55}, {"member": "2 × (HF taken up) on each face", "note": "The first empty level of the film lies so near the vacuum's that it may be a state of the vacuum.", "r²SCAN+rVV10": -0.63}, {"member": "1 × (HCl taken up) on each face", "r²SCAN+rVV10": -2.25}, {"member": "1 × (NH3 taken up) on each face", "note": "The first empty level of the film lies so near the vacuum's that it may be a state of the vacuum.", "r²SCAN+rVV10": -3.51}, {"member": "1 × (O replaced by 2 F) on each face", "r²SCAN+rVV10": -0.66}, {"member": "1 × (O replaced by 2 Cl) on each face", "r²SCAN+rVV10": -5.79}, {"member": "1 × (O replaced by NH) on each face", "r²SCAN+rVV10": -8.25}, {"member": "1 × (3 O replaced by 2 N) on each face", "note": "A film that we count as having left this phase is 0.08 J/m² lower in r²SCAN+rVV10.", "r²SCAN+rVV10": -8.3}, {"member": "1 × (O added as a peroxide) on each face", "r²SCAN+rVV10": -3.04}]}, {"quantity": "the mean surface energy of its two faces, against free H2O at 0 K, in J/m²", "methods_and_checks": ["Single points, in VASP unless another code is named, on r²SCAN+rVV10 structures that the learned potential PET-MAD searched, at 0 K with static nuclei. One-shot HSE06 is HSE06's energy and levels on r²SCAN+rVV10's orbitals, without self-consistency. r²SCAN+rVV10's adsorption energies of water, with no vibrations, against 10 heats measured on oxides' powders: 39% off on average (our mark is 25%), and 10 are too large in size; the changes between them are 59% off (mark 50%), and 26 of 33 go the right way. This missed our marks. r²SCAN+rVV10's adsorption energies of water and ammonia, with no vibrations, against 6 from thermal desorption off single faces of TiO2 and MgO: 24% off on average (our mark is 25%), and 5 are too large in size; the changes between them are 40% off (mark 50%), and 6 of 6 go the right way. This met our marks. r²SCAN+rVV10's surface energies with water, against 7 measured on powders: 62% off on average (our mark is 25%), and 0 are too large in size; the changes between them are 92% off (mark 50%), and 13 of 17 go the right way. This missed our marks. A search with twice the effort, from another seed, found a lower form, by over 0.02 J/m², in 3 of 34 films with an ending or moved ions that keep their phase. The largest gain was 0.09 J/m², or 8% of their mean surface energy. The records give the forms so found, but a film with no such start may have missed as much."], "members": [{"member": "1 × (H2O taken up) on each face", "r²SCAN+rVV10": 0.696, "r²SCAN": 0.543, "PBEsol": 0.596, "LDA": 0.565, "one-shot HSE06": 0.509}, {"member": "2 × (H2O taken up) on each face", "note": "Some of its molecules are on no cation, and its levels depend on how those are turned, so they aren't compared.", "r²SCAN+rVV10": -0.236, "r²SCAN": -0.271, "PBEsol": -0.353, "LDA": -0.758, "one-shot HSE06": -0.169}, {"member": "3 × (H2O taken up) on each face", "note": "The first empty level of the film lies so near the vacuum's that it may be a state of the vacuum.", "r²SCAN+rVV10": -0.739, "r²SCAN": -0.593, "PBEsol": -0.727, "LDA": -1.576, "one-shot HSE06": -0.185}], "agreement": {"margin": 0.02, "all methods": {"on_each_member's_sign": {"agree": 3, "disagree": 0}, "on_each_pair's_order": {"agree": 2, "disagree": 0, "too_close_to_tell": 1}}, "r²SCAN against r²SCAN+rVV10": {"on_each_member's_sign": {"agree": 3, "disagree": 0}, "on_each_pair's_order": {"agree": 3, "disagree": 0}, "mean_difference": -0.014, "mean_absolute_difference_as_percent_of_the_mean_size": 20.0, "mean_absolute_difference_in_changes_between_members_as_percent_of_their_mean_size": 20.8}, "PBEsol against r²SCAN+rVV10": {"on_each_member's_sign": {"agree": 3, "disagree": 0}, "on_each_pair's_order": {"agree": 3, "disagree": 0}, "mean_difference": -0.0683, "mean_absolute_difference_as_percent_of_the_mean_size": 13.7, "mean_absolute_difference_in_changes_between_members_as_percent_of_their_mean_size": 9.0}, "LDA against r²SCAN+rVV10": {"on_each_member's_sign": {"agree": 3, "disagree": 0}, "on_each_pair's_order": {"agree": 3, "disagree": 0}, "mean_difference": -0.497, "mean_absolute_difference_as_percent_of_the_mean_size": 89.2, "mean_absolute_difference_in_changes_between_members_as_percent_of_their_mean_size": 49.2}, "one-shot HSE06 against r²SCAN+rVV10": {"on_each_member's_sign": {"agree": 3, "disagree": 0}, "on_each_pair's_order": {"agree": 2, "disagree": 0, "too_close_to_tell": 1}, "mean_difference": 0.145, "mean_absolute_difference_as_percent_of_the_mean_size": 48.4, "mean_absolute_difference_in_changes_between_members_as_percent_of_their_mean_size": 51.6}}}, {"quantity": "the film's energy over the compound's usual crystal, against free H2O at 0 K, in meV per cation", "methods_and_checks": ["Single points, in VASP unless another code is named, on r²SCAN+rVV10 structures that the learned potential PET-MAD searched, at 0 K with static nuclei. One-shot HSE06 is HSE06's energy and levels on r²SCAN+rVV10's orbitals, without self-consistency. r²SCAN+rVV10's adsorption energies of water, with no vibrations, against 10 heats measured on oxides' powders: 39% off on average (our mark is 25%), and 10 are too large in size; the changes between them are 59% off (mark 50%), and 26 of 33 go the right way. This missed our marks. r²SCAN+rVV10's adsorption energies of water and ammonia, with no vibrations, against 6 from thermal desorption off single faces of TiO2 and MgO: 24% off on average (our mark is 25%), and 5 are too large in size; the changes between them are 40% off (mark 50%), and 6 of 6 go the right way. This met our marks. r²SCAN+rVV10's surface energies with water, against 7 measured on powders: 62% off on average (our mark is 25%), and 0 are too large in size; the changes between them are 92% off (mark 50%), and 13 of 17 go the right way. This missed our marks. A search with twice the effort, from another seed, found a lower form, by over 0.02 J/m², in 3 of 34 films with an ending or moved ions that keep their phase. The largest gain was 0.09 J/m², or 8% of their mean surface energy. The records give the forms so found, but a film with no such start may have missed as much."], "members": [{"member": "1 × (H2O taken up) on each face", "r²SCAN+rVV10": 106.1, "r²SCAN": 82.7, "PBEsol": 90.9, "LDA": 86.2, "one-shot HSE06": 77.6}, {"member": "2 × (H2O taken up) on each face", "note": "Some of its molecules are on no cation, and its levels depend on how those are turned, so they aren't compared.", "r²SCAN+rVV10": -35.9, "r²SCAN": -41.3, "PBEsol": -53.9, "LDA": -115.5, "one-shot HSE06": -25.8}, {"member": "3 × (H2O taken up) on each face", "note": "The first empty level of the film lies so near the vacuum's that it may be a state of the vacuum.", "r²SCAN+rVV10": -112.7, "r²SCAN": -90.4, "PBEsol": -110.8, "LDA": -240.2, "one-shot HSE06": -28.2}], "agreement": {"margin": 3.0, "all methods": {"on_each_member's_sign": {"agree": 3, "disagree": 0}, "on_each_pair's_order": {"agree": 2, "disagree": 0, "too_close_to_tell": 1}}, "r²SCAN against r²SCAN+rVV10": {"on_each_member's_sign": {"agree": 3, "disagree": 0}, "on_each_pair's_order": {"agree": 3, "disagree": 0}, "mean_difference": -2.17, "mean_absolute_difference_as_percent_of_the_mean_size": 20.1, "mean_absolute_difference_in_changes_between_members_as_percent_of_their_mean_size": 20.9}, "PBEsol against r²SCAN+rVV10": {"on_each_member's_sign": {"agree": 3, "disagree": 0}, "on_each_pair's_order": {"agree": 3, "disagree": 0}, "mean_difference": -10.4, "mean_absolute_difference_as_percent_of_the_mean_size": 13.8, "mean_absolute_difference_in_changes_between_members_as_percent_of_their_mean_size": 9.1}, "LDA against r²SCAN+rVV10": {"on_each_member's_sign": {"agree": 3, "disagree": 0}, "on_each_pair's_order": {"agree": 3, "disagree": 0}, "mean_difference": -75.7, "mean_absolute_difference_as_percent_of_the_mean_size": 89.1, "mean_absolute_difference_in_changes_between_members_as_percent_of_their_mean_size": 49.2}, "one-shot HSE06 against r²SCAN+rVV10": {"on_each_member's_sign": {"agree": 3, "disagree": 0}, "on_each_pair's_order": {"agree": 2, "disagree": 0, "too_close_to_tell": 1}, "mean_difference": 22.0, "mean_absolute_difference_as_percent_of_the_mean_size": 48.3, "mean_absolute_difference_in_changes_between_members_as_percent_of_their_mean_size": 51.6}}}, {"quantity": "the energy of the change from the bare film, against free H2O at 0 K, in eV for each (H2O taken up)", "methods_and_checks": ["Single points, in VASP unless another code is named, on r²SCAN+rVV10 structures that the learned potential PET-MAD searched, at 0 K with static nuclei. One-shot HSE06 is HSE06's energy and levels on r²SCAN+rVV10's orbitals, without self-consistency. r²SCAN+rVV10's adsorption energies of water, with no vibrations, against 10 heats measured on oxides' powders: 39% off on average (our mark is 25%), and 10 are too large in size; the changes between them are 59% off (mark 50%), and 26 of 33 go the right way. This missed our marks. r²SCAN+rVV10's adsorption energies of water and ammonia, with no vibrations, against 6 from thermal desorption off single faces of TiO2 and MgO: 24% off on average (our mark is 25%), and 5 are too large in size; the changes between them are 40% off (mark 50%), and 6 of 6 go the right way. This met our marks. r²SCAN+rVV10's surface energies with water, against 7 measured on powders: 62% off on average (our mark is 25%), and 0 are too large in size; the changes between them are 92% off (mark 50%), and 13 of 17 go the right way. This missed our marks. A search with twice the effort, from another seed, found a lower form, by over 0.02 J/m², in 3 of 34 films with an ending or moved ions that keep their phase. The largest gain was 0.09 J/m², or 8% of their mean surface energy. The records give the forms so found, but a film with no such start may have missed as much."], "members": [{"member": "1 × (H2O taken up) on each face", "r²SCAN+rVV10": -1.774, "r²SCAN": -1.677, "PBEsol": -1.532, "LDA": -1.781, "one-shot HSE06": -1.507}, {"member": "2 × (H2O taken up) on each face", "note": "Some of its molecules are on no cation, and its levels depend on how those are turned, so they aren't compared.", "r²SCAN+rVV10": -1.455, "r²SCAN": -1.335, "PBEsol": -1.345, "LDA": -1.697, "one-shot HSE06": -1.167}, {"member": "3 × (H2O taken up) on each face", "note": "The first empty level of the film lies so near the vacuum's that it may be a state of the vacuum.", "r²SCAN+rVV10": -1.175, "r²SCAN": -1.021, "PBEsol": -1.048, "LDA": -1.464, "one-shot HSE06": -0.784}], "agreement": {"margin": 0.03, "all methods": {"on_each_member's_sign": {"agree": 3, "disagree": 0}, "on_each_pair's_order": {"agree": 3, "disagree": 0}}, "r²SCAN against r²SCAN+rVV10": {"on_each_member's_sign": {"agree": 3, "disagree": 0}, "on_each_pair's_order": {"agree": 3, "disagree": 0}, "mean_difference": 0.124, "mean_absolute_difference_as_percent_of_the_mean_size": 8.4, "mean_absolute_difference_in_changes_between_members_as_percent_of_their_mean_size": 9.5}, "PBEsol against r²SCAN+rVV10": {"on_each_member's_sign": {"agree": 3, "disagree": 0}, "on_each_pair's_order": {"agree": 3, "disagree": 0}, "mean_difference": 0.16, "mean_absolute_difference_as_percent_of_the_mean_size": 10.9, "mean_absolute_difference_in_changes_between_members_as_percent_of_their_mean_size": 22.0}, "LDA against r²SCAN+rVV10": {"on_each_member's_sign": {"agree": 3, "disagree": 0}, "on_each_pair's_order": {"agree": 3, "disagree": 0}, "mean_difference": -0.179, "mean_absolute_difference_as_percent_of_the_mean_size": 12.2, "mean_absolute_difference_in_changes_between_members_as_percent_of_their_mean_size": 47.1}, "one-shot HSE06 against r²SCAN+rVV10": {"on_each_member's_sign": {"agree": 3, "disagree": 0}, "on_each_pair's_order": {"agree": 3, "disagree": 0}, "mean_difference": 0.315, "mean_absolute_difference_as_percent_of_the_mean_size": 21.5, "mean_absolute_difference_in_changes_between_members_as_percent_of_their_mean_size": 20.7}}}, {"quantity": "the mean surface energy of its two faces, against free HF at 0 K, in J/m²", "methods_and_checks": ["Single points, in VASP unless another code is named, on r²SCAN+rVV10 structures that the learned potential PET-MAD searched, at 0 K with static nuclei. One-shot HSE06 is HSE06's energy and levels on r²SCAN+rVV10's orbitals, without self-consistency. It hasn't been checked against measurements. A search with twice the effort, from another seed, found a lower form, by over 0.02 J/m², in 3 of 34 films with an ending or moved ions that keep their phase. The largest gain was 0.09 J/m², or 8% of their mean surface energy. The records give the forms so found, but a film with no such start may have missed as much."], "members": [{"member": "1 × (HF taken up) on each face", "r²SCAN+rVV10": 0.292, "r²SCAN": 0.116, "PBEsol": 0.207, "LDA": 0.196, "one-shot HSE06": 0.09}, {"member": "2 × (HF taken up) on each face", "note": "The first empty level of the film lies so near the vacuum's that it may be a state of the vacuum.", "r²SCAN+rVV10": -0.792, "r²SCAN": -0.884, "PBEsol": -0.739, "LDA": -1.035, "one-shot HSE06": -0.742}], "agreement": {"margin": 0.02, "all methods": {"on_each_member's_sign": {"agree": 2, "disagree": 0}, "on_each_pair's_order": {"agree": 1, "disagree": 0}}, "r²SCAN against r²SCAN+rVV10": {"on_each_member's_sign": {"agree": 2, "disagree": 0}, "on_each_pair's_order": {"agree": 1, "disagree": 0}, "mean_difference": -0.134, "mean_absolute_difference_as_percent_of_the_mean_size": 24.7, "mean_absolute_difference_in_changes_between_members_as_percent_of_their_mean_size": 7.7}, "PBEsol against r²SCAN+rVV10": {"on_each_member's_sign": {"agree": 2, "disagree": 0}, "on_each_pair's_order": {"agree": 1, "disagree": 0}, "mean_difference": -0.016, "mean_absolute_difference_as_percent_of_the_mean_size": 12.7, "mean_absolute_difference_in_changes_between_members_as_percent_of_their_mean_size": 12.7}, "LDA against r²SCAN+rVV10": {"on_each_member's_sign": {"agree": 2, "disagree": 0}, "on_each_pair's_order": {"agree": 1, "disagree": 0}, "mean_difference": -0.169, "mean_absolute_difference_as_percent_of_the_mean_size": 31.3, "mean_absolute_difference_in_changes_between_members_as_percent_of_their_mean_size": 13.6}, "one-shot HSE06 against r²SCAN+rVV10": {"on_each_member's_sign": {"agree": 2, "disagree": 0}, "on_each_pair's_order": {"agree": 1, "disagree": 0}, "mean_difference": -0.076, "mean_absolute_difference_as_percent_of_the_mean_size": 23.2, "mean_absolute_difference_in_changes_between_members_as_percent_of_their_mean_size": 23.2}}}, {"quantity": "the film's energy over the compound's usual crystal, against free HF at 0 K, in meV per cation", "methods_and_checks": ["Single points, in VASP unless another code is named, on r²SCAN+rVV10 structures that the learned potential PET-MAD searched, at 0 K with static nuclei. One-shot HSE06 is HSE06's energy and levels on r²SCAN+rVV10's orbitals, without self-consistency. It hasn't been checked against measurements. A search with twice the effort, from another seed, found a lower form, by over 0.02 J/m², in 3 of 34 films with an ending or moved ions that keep their phase. The largest gain was 0.09 J/m², or 8% of their mean surface energy. The records give the forms so found, but a film with no such start may have missed as much."], "members": [{"member": "1 × (HF taken up) on each face", "r²SCAN+rVV10": 44.4, "r²SCAN": 17.7, "PBEsol": 31.6, "LDA": 29.9, "one-shot HSE06": 13.7}, {"member": "2 × (HF taken up) on each face", "note": "The first empty level of the film lies so near the vacuum's that it may be a state of the vacuum.", "r²SCAN+rVV10": -120.7, "r²SCAN": -134.7, "PBEsol": -112.7, "LDA": -157.8, "one-shot HSE06": -113.2}], "agreement": {"margin": 3.0, "all methods": {"on_each_member's_sign": {"agree": 2, "disagree": 0}, "on_each_pair's_order": {"agree": 1, "disagree": 0}}, "r²SCAN against r²SCAN+rVV10": {"on_each_member's_sign": {"agree": 2, "disagree": 0}, "on_each_pair's_order": {"agree": 1, "disagree": 0}, "mean_difference": -20.3, "mean_absolute_difference_as_percent_of_the_mean_size": 24.7, "mean_absolute_difference_in_changes_between_members_as_percent_of_their_mean_size": 7.7}, "PBEsol against r²SCAN+rVV10": {"on_each_member's_sign": {"agree": 2, "disagree": 0}, "on_each_pair's_order": {"agree": 1, "disagree": 0}, "mean_difference": -2.4, "mean_absolute_difference_as_percent_of_the_mean_size": 12.6, "mean_absolute_difference_in_changes_between_members_as_percent_of_their_mean_size": 12.6}, "LDA against r²SCAN+rVV10": {"on_each_member's_sign": {"agree": 2, "disagree": 0}, "on_each_pair's_order": {"agree": 1, "disagree": 0}, "mean_difference": -25.8, "mean_absolute_difference_as_percent_of_the_mean_size": 31.3, "mean_absolute_difference_in_changes_between_members_as_percent_of_their_mean_size": 13.7}, "one-shot HSE06 against r²SCAN+rVV10": {"on_each_member's_sign": {"agree": 2, "disagree": 0}, "on_each_pair's_order": {"agree": 1, "disagree": 0}, "mean_difference": -11.6, "mean_absolute_difference_as_percent_of_the_mean_size": 23.1, "mean_absolute_difference_in_changes_between_members_as_percent_of_their_mean_size": 23.1}}}, {"quantity": "the energy of the change from the bare film, against free HF at 0 K, in eV for each (HF taken up)", "methods_and_checks": ["Single points, in VASP unless another code is named, on r²SCAN+rVV10 structures that the learned potential PET-MAD searched, at 0 K with static nuclei. One-shot HSE06 is HSE06's energy and levels on r²SCAN+rVV10's orbitals, without self-consistency. It hasn't been checked against measurements. A search with twice the effort, from another seed, found a lower form, by over 0.02 J/m², in 3 of 34 films with an ending or moved ions that keep their phase. The largest gain was 0.09 J/m², or 8% of their mean surface energy. The records give the forms so found, but a film with no such start may have missed as much."], "members": [{"member": "1 × (HF taken up) on each face", "r²SCAN+rVV10": -2.267, "r²SCAN": -2.197, "PBEsol": -2.007, "LDA": -2.232, "one-shot HSE06": -2.018}, {"member": "2 × (HF taken up) on each face", "note": "The first empty level of the film lies so near the vacuum's that it may be a state of the vacuum.", "r²SCAN+rVV10": -1.794, "r²SCAN": -1.708, "PBEsol": -1.58, "LDA": -1.866, "one-shot HSE06": -1.516}], "agreement": {"margin": 0.03, "all methods": {"on_each_member's_sign": {"agree": 2, "disagree": 0}, "on_each_pair's_order": {"agree": 1, "disagree": 0}}, "r²SCAN against r²SCAN+rVV10": {"on_each_member's_sign": {"agree": 2, "disagree": 0}, "on_each_pair's_order": {"agree": 1, "disagree": 0}, "mean_difference": 0.078, "mean_absolute_difference_as_percent_of_the_mean_size": 3.8, "mean_absolute_difference_in_changes_between_members_as_percent_of_their_mean_size": 3.4}, "PBEsol against r²SCAN+rVV10": {"on_each_member's_sign": {"agree": 2, "disagree": 0}, "on_each_pair's_order": {"agree": 1, "disagree": 0}, "mean_difference": 0.237, "mean_absolute_difference_as_percent_of_the_mean_size": 11.7, "mean_absolute_difference_in_changes_between_members_as_percent_of_their_mean_size": 9.7}, "LDA against r²SCAN+rVV10": {"on_each_member's_sign": {"agree": 2, "disagree": 0}, "on_each_pair's_order": {"agree": 1, "disagree": 0}, "mean_difference": -0.0185, "mean_absolute_difference_as_percent_of_the_mean_size": 2.6, "mean_absolute_difference_in_changes_between_members_as_percent_of_their_mean_size": 22.6}, "one-shot HSE06 against r²SCAN+rVV10": {"on_each_member's_sign": {"agree": 2, "disagree": 0}, "on_each_pair's_order": {"agree": 1, "disagree": 0}, "mean_difference": 0.264, "mean_absolute_difference_as_percent_of_the_mean_size": 13.0, "mean_absolute_difference_in_changes_between_members_as_percent_of_their_mean_size": 6.1}}}, {"quantity": "the mean surface energy of its two faces, against free NH3 and H2O at 0 K, in J/m²", "methods_and_checks": ["Single points, in VASP unless another code is named, on r²SCAN+rVV10 structures that the learned potential PET-MAD searched, at 0 K with static nuclei. One-shot HSE06 is HSE06's energy and levels on r²SCAN+rVV10's orbitals, without self-consistency. It hasn't been checked against measurements. A search with twice the effort, from another seed, found a lower form, by over 0.02 J/m², in 3 of 34 films with an ending or moved ions that keep their phase. The largest gain was 0.09 J/m², or 8% of their mean surface energy. The records give the forms so found, but a film with no such start may have missed as much."], "members": [{"member": "1 × (O replaced by NH) on each face", "r²SCAN+rVV10": 3.436, "r²SCAN": 3.232, "PBEsol": 3.011, "LDA": 3.153, "one-shot HSE06": 2.97}, {"member": "1 × (3 O replaced by 2 N) on each face", "note": "A film that we count as having left this phase is 0.08 J/m² lower in r²SCAN+rVV10.", "r²SCAN+rVV10": 8.529, "r²SCAN": 8.206, "PBEsol": 7.526, "LDA": 8.147, "one-shot HSE06": 7.558}], "agreement": {"margin": 0.02, "all methods": {"on_each_member's_sign": {"agree": 2, "disagree": 0}, "on_each_pair's_order": {"agree": 1, "disagree": 0}}, "r²SCAN against r²SCAN+rVV10": {"on_each_member's_sign": {"agree": 2, "disagree": 0}, "on_each_pair's_order": {"agree": 1, "disagree": 0}, "mean_difference": -0.264, "mean_absolute_difference_as_percent_of_the_mean_size": 4.4, "mean_absolute_difference_in_changes_between_members_as_percent_of_their_mean_size": 2.3}, "PBEsol against r²SCAN+rVV10": {"on_each_member's_sign": {"agree": 2, "disagree": 0}, "on_each_pair's_order": {"agree": 1, "disagree": 0}, "mean_difference": -0.714, "mean_absolute_difference_as_percent_of_the_mean_size": 11.9, "mean_absolute_difference_in_changes_between_members_as_percent_of_their_mean_size": 11.3}, "LDA against r²SCAN+rVV10": {"on_each_member's_sign": {"agree": 2, "disagree": 0}, "on_each_pair's_order": {"agree": 1, "disagree": 0}, "mean_difference": -0.332, "mean_absolute_difference_as_percent_of_the_mean_size": 5.6, "mean_absolute_difference_in_changes_between_members_as_percent_of_their_mean_size": 1.9}, "one-shot HSE06 against r²SCAN+rVV10": {"on_each_member's_sign": {"agree": 2, "disagree": 0}, "on_each_pair's_order": {"agree": 1, "disagree": 0}, "mean_difference": -0.718, "mean_absolute_difference_as_percent_of_the_mean_size": 12.0, "mean_absolute_difference_in_changes_between_members_as_percent_of_their_mean_size": 9.9}}}, {"quantity": "the film's energy over the compound's usual crystal, against free NH3 and H2O at 0 K, in meV per cation", "methods_and_checks": ["Single points, in VASP unless another code is named, on r²SCAN+rVV10 structures that the learned potential PET-MAD searched, at 0 K with static nuclei. One-shot HSE06 is HSE06's energy and levels on r²SCAN+rVV10's orbitals, without self-consistency. It hasn't been checked against measurements. A search with twice the effort, from another seed, found a lower form, by over 0.02 J/m², in 3 of 34 films with an ending or moved ions that keep their phase. The largest gain was 0.09 J/m², or 8% of their mean surface energy. The records give the forms so found, but a film with no such start may have missed as much."], "members": [{"member": "1 × (O replaced by NH) on each face", "r²SCAN+rVV10": 523.7, "r²SCAN": 492.6, "PBEsol": 458.9, "LDA": 480.6, "one-shot HSE06": 452.7}, {"member": "1 × (3 O replaced by 2 N) on each face", "note": "A film that we count as having left this phase is 0.08 J/m² lower in r²SCAN+rVV10.", "r²SCAN+rVV10": 1300.0, "r²SCAN": 1250.7, "PBEsol": 1147.2, "LDA": 1241.8, "one-shot HSE06": 1152.0}], "agreement": {"margin": 3.0, "all methods": {"on_each_member's_sign": {"agree": 2, "disagree": 0}, "on_each_pair's_order": {"agree": 1, "disagree": 0}}, "r²SCAN against r²SCAN+rVV10": {"on_each_member's_sign": {"agree": 2, "disagree": 0}, "on_each_pair's_order": {"agree": 1, "disagree": 0}, "mean_difference": -40.2, "mean_absolute_difference_as_percent_of_the_mean_size": 4.4, "mean_absolute_difference_in_changes_between_members_as_percent_of_their_mean_size": 2.3}, "PBEsol against r²SCAN+rVV10": {"on_each_member's_sign": {"agree": 2, "disagree": 0}, "on_each_pair's_order": {"agree": 1, "disagree": 0}, "mean_difference": -109.0, "mean_absolute_difference_as_percent_of_the_mean_size": 11.9, "mean_absolute_difference_in_changes_between_members_as_percent_of_their_mean_size": 11.3}, "LDA against r²SCAN+rVV10": {"on_each_member's_sign": {"agree": 2, "disagree": 0}, "on_each_pair's_order": {"agree": 1, "disagree": 0}, "mean_difference": -50.7, "mean_absolute_difference_as_percent_of_the_mean_size": 5.6, "mean_absolute_difference_in_changes_between_members_as_percent_of_their_mean_size": 1.9}, "one-shot HSE06 against r²SCAN+rVV10": {"on_each_member's_sign": {"agree": 2, "disagree": 0}, "on_each_pair's_order": {"agree": 1, "disagree": 0}, "mean_difference": -110.0, "mean_absolute_difference_as_percent_of_the_mean_size": 12.0, "mean_absolute_difference_in_changes_between_members_as_percent_of_their_mean_size": 9.9}}}]}